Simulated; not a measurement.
{"property": "formation energy and charge levels of a defect in a 2D semiconductor or insulator", "host": "monolayer SnS₂ (1T)", "formula": "SnS2", "defect": "an adatom of Sn", "symbol": "Sn_ad", "series": ["Adatoms on monolayer SnS₂, with what is put in changing", "Monolayers with Sn as an adatom, with the host changing"], "method": "Plane-wave PAW DFT in our DFT code, on a free-standing monolayer that repeats only in its plane, with no symmetry and no vibrations. r²SCAN+rVV10 made 93 rough relaxations in a cell of 36 sites at one k-point, from different sites, remade bonds, random moves and net spins, and from the lowest neutral shapes among 120 relaxations in the learned potential PET-MAD and in another. r²SCAN+rVV10 relaxed the lowest few at each charge in the main cell of 108 sites at Γ, and HSE06, which has no dispersion here, relaxed the lowest few of those, and each charge's shape at the next. r²SCAN+rVV10 also tried HSE06's lowest. rev-vdW-DF2 relaxed only r²SCAN+rVV10's lowest, or failing that HSE06's. Each of these three functionals has its own lattice, which is held. Forces were brought under 0.025 eV/Å. The charges from −2 to +2 were tried. The screened hybrid is a single point on HSE06's structure. It is r²SCAN with a share of exact exchange that follows the sheet's calculated screening, from 13% at short range to 100% at long range. Spin–orbit coupling is only in the values that name it, which are single points with any moment along the normal. Each listed charge's lowest state in the main cell was tested by our DFT code's search for lower electronic states. A charged cell is corrected to a lone defect by our own form of the dielectric-slab correction (after Komsa and others, Phys. Rev. X 4, 031044), with r²SCAN+rVV10's static polarisabilities and the far atoms' potentials.", "lab_check_and_known_error": "This kind missed its lab check for levels, sites and ionisation energies, and passed it for the type of doping. The levels were measured by tunnelling in Mo and W dichalcogenides on substrates, while these sheets are free, and are themselves uncertain by 0.1 to 0.35 eV. With spin–orbit shifts added, HSE06's one-electron levels missed 21 measured depths by 0.30 eV on average (14% of the gap, against a mark of 10%), mostly by being shallower, and ordered 87% of clearly different pairs rightly. Its charge transition levels missed 12 by 0.29 eV (15%), the screened hybrid's by 0.27 (14%), and both ordered only 55% rightly. HSE06 had the measured type of doping in 24 of 26 cases, and the site, shape or spin in 10 of 14, some of them measured on thicker crystals, and two hosts' ionisation energies missed by 3% on average. Before doubtful measurements were set aside those were 25 of 29, 10 of 15 and, for three hosts, 6%. No formation energy was checked against a measurement. In r²SCAN+rVV10, and mostly in Mo and W dichalcogenides, a cell about twice as large moved formation energies and levels by 0.02 eV on average (under 1% of the mean energy or gap), though a shallow carrier's can move by 0.2. In that functional VASP repeated 49 formation energies to 0.02 eV on average (0.7% of their mean size), and 99 levels to under 0.01 eV (0.3% of the gap). In 59 cases from across this kind, a search with three times the starts found an HSE06 state that was over 0.1 eV lower (4% of a typical gap) at 10 of 195 charges, by up to 0.85 eV, though at none in a Mo or W dichalcogenide.", "definitions": "A defect counts as named while its guests stay near their sites and no other atom leaves its own by most of a bond. Other defects of the same atoms, such as swaps, weren't searched in full. Charge transition levels are thermodynamic, between the lowest shapes and spins found at each charge, and include the weakly screened energy of charging a sheet in vacuum. Of the band gaps, only the screened hybrid's and G₀W₀'s have that energy too, so a level just beyond another method's edge (a negative depth) can be inside a free sheet's gap. The screened hybrid's depths can be a few tenths of an eV too large, as its gap is mostly wider than G₀W₀'s and lacks spin–orbit coupling. A substrate or a dielectric would narrow the gap, and make donors and acceptors shallower. A carrier spreads over the cell if its mean weight on the outer half of the atoms is over 60% of that on all. A charge that is only such a carrier isn't counted, and a method that doesn't hold a charge has no value for its levels. A defect that is positive at mid-gap acts as a donor, and one that is negative as an acceptor, while a neutral one may still be a deep trap. There two charges are given where a level lies within 0.1 eV, and a neutral defect's spread carrier counts as given up. The screening length is 2π times the in-plane polarisability. One-electron levels are Kohn–Sham eigenvalues above that method's valence band, aligned by the far atoms with no charge correction. They're among the ten bands on either side of the last filled one, less those that spread over the cell. Without spin or spin–orbit coupling each holds two electrons. HSE06's solid reservoirs have r²SCAN+rVV10's cells, which are scaled to its own minimum unless they hold layers, chains or molecules. In a limit that is rich in one of the host's elements, the monolayer sets the other's, and no further compound is considered. A method in which the monolayer is unstable against its elements has no such limits. Heights count from the bent sheet, and nearest atoms are in Å from the defect's middle, with z along the normal. Moments are Hirshfeld's. A small v is a vacancy.", "notes": ["Sn_ad(0) is counted, in r²SCAN+rVV10 and the runs that start from it, with another shape. There: One Sn lies 1.69 Å beyond the sheet's outer plane of atoms, in line with a site of S on the sheet's far side along the normal, with 3 S at 2.62 Å.", "At the charge -1, r²SCAN+rVV10 didn't hold a further electron at the defect.", "At the charge -2, r²SCAN+rVV10 didn't hold a further electron at the defect."], "host_values": {"lattice_constants_Å": {"HSE06": [3.66], "r²SCAN+rVV10": [3.655], "rev-vdW-DF2": [3.683]}, "bonds_in_HSE06_Å": {"Sn–S": [2.56]}, "band_gap_eV": {"HSE06": 2.52, "screened hybrid": 3.58, "r²SCAN+rVV10": 1.95, "rev-vdW-DF2": 1.48, "r²SCAN+rVV10 with spin–orbit coupling": 1.96, "G₀W₀ from r²SCAN, on HSE06's structure": 3.38}, "valence_band_from_the_vacuum_eV": {"HSE06": -7.44, "screened hybrid": -8.03, "r²SCAN+rVV10": -7.11, "rev-vdW-DF2": -6.95, "r²SCAN+rVV10 with spin–orbit coupling": -7.11}, "static_screening_length_in_r²SCAN+rVV10_Å": 46.2, "carriers_trapped_by_the_perfect_sheet": {"about": "In the same cells and methods, the sheet with no defect was searched for a pair of holes or of electrons that traps itself, from joined atoms and broken bonds, and in HSE06 for a single carrier, from a few distortions. A positive depth means that they are lower trapped than in the band, and a negative one that the state is metastable. No barrier to trapping was calculated, and none of this was checked against a measurement.", "states": [{"carriers": "two holes", "structure_in_HSE06": "Of the host's atoms, these have drawn together: S–S from 3.66 to 2.11 Å. Of the host's atoms, these have drawn apart: S–Sn from 2.56 to 3.73 Å and S–Sn from 2.56 to 3.74 Å. The sheet bends by 0.2 Å across the cell.", "transition": "(+2/0)", "above_the_valence_band_eV": {"HSE06": 0.08, "screened hybrid": 0.51, "r²SCAN+rVV10": -0.37}}]}, "formation_energy_eV_per_formula_unit": {"HSE06": -1.36, "r²SCAN+rVV10": -1.38, "rev-vdW-DF2": -1.11}}, "formation_energy_when_neutral_eV": {"caution": "Some of these results are doubtful; see the notes after them.", "from α-Sn": {"HSE06": 0.99, "r²SCAN+rVV10": 0.88, "rev-vdW-DF2": 0.2}, "Sn-rich": {"HSE06": 0.99, "r²SCAN+rVV10": 0.88, "rev-vdW-DF2": 0.2}, "S-rich": {"HSE06": 2.34, "r²SCAN+rVV10": 2.26, "rev-vdW-DF2": 1.31}, "notes_on_the_results": {"caution": ["The defect overlaps its images, so this value depends on the cell's size. In r²SCAN+rVV10 it moves by +0.24 eV from Γ to the zone's boundary. At the charge 0, r²SCAN+rVV10 has another shape or spin than HSE06, and rev-vdW-DF2 starts from that."]}}, "energy_released_as_the_free_neutral_atom_joins_the_sheet_eV": {"HSE06": 2.17, "r²SCAN+rVV10": 2.58, "rev-vdW-DF2": 3.09}, "charge_with_the_Fermi_level_at_mid_gap": {"HSE06": "+2 or +1", "screened hybrid": "+2 or +1", "r²SCAN+rVV10": "+1", "rev-vdW-DF2": "+1"}, "charges_stable_within_the_gap": {"HSE06": [2, 1, 0], "screened hybrid": [2, 1, 0]}, "charge_transition_levels": [{"transition": "(+2/+1)", "from_the_vacuum_eV": {"HSE06": -6.19, "screened hybrid": -6.21, "r²SCAN+rVV10": -6.37, "rev-vdW-DF2": -6.6, "r²SCAN+rVV10 with spin–orbit coupling": -6.36}, "above_the_valence_band_eV": {"HSE06": 1.26, "screened hybrid": 1.81, "r²SCAN+rVV10": 0.75, "rev-vdW-DF2": 0.35, "r²SCAN+rVV10 with spin–orbit coupling": 0.75}, "below_the_conduction_band_eV": {"HSE06": 1.27, "screened hybrid": 1.77, "r²SCAN+rVV10": 1.21, "rev-vdW-DF2": 1.14, "r²SCAN+rVV10 with spin–orbit coupling": 1.21}}, {"transition": "(+1/0)", "caution": "Some of these results are doubtful; see the notes after them.", "from_the_vacuum_eV": {"HSE06": -5.7, "screened hybrid": -5.79, "r²SCAN+rVV10": -5.75, "rev-vdW-DF2": -6.01, "r²SCAN+rVV10 with spin–orbit coupling": -5.75}, "above_the_valence_band_eV": {"HSE06": 1.74, "screened hybrid": 2.23, "r²SCAN+rVV10": 1.36, "rev-vdW-DF2": 0.93, "r²SCAN+rVV10 with spin–orbit coupling": 1.36}, "below_the_conduction_band_eV": {"HSE06": 0.78, "screened hybrid": 1.35, "r²SCAN+rVV10": 0.59, "rev-vdW-DF2": 0.55, "r²SCAN+rVV10 with spin–orbit coupling": 0.59}, "notes_on_the_results": {"caution": ["The defect overlaps its images, so this value depends on the cell's size. In r²SCAN+rVV10 it moves by +0.15 eV from Γ to the zone's boundary. At the charge 0, r²SCAN+rVV10 has another shape or spin than HSE06, and rev-vdW-DF2 starts from that."]}}], "agreement_of_the_methods": "HSE06, r²SCAN+rVV10 and rev-vdW-DF2 agree on the sign of the formation energy from the elements, and span 0.79 eV, or 80% of the largest. HSE06, screened hybrid, r²SCAN+rVV10 and rev-vdW-DF2 agree on its charge at mid-gap, though a level lies close to there. From the vacuum, the 4 functionals' (+2/+1) levels span 0.41 eV, or 16% of HSE06's gap. From the vacuum, the 4 functionals' (+1/0) levels span 0.31 eV, or 12% of HSE06's gap.", "states": [{"charge": 2, "method": "HSE06", "net_spin_μB": 0, "structure": "One Sn lies 1.76 Å beyond the sheet's outer plane of atoms, in line with a site of S on the sheet's far side along the normal, with 3 S at 2.64 Å.", "Bader_charges_e": ["Sn +1.18"], "one_electron_levels_in_the_gap_eV": {"HSE06": ["2.30: empty, 62% on S, 38% on Sn"], "r²SCAN+rVV10 with spin–orbit coupling": ["1.72 (×2): empty"]}, "charge_correction_eV": 2.64, "nearest_atoms": ["Sn 0.00 0.00 3.26", "S 1.77 1.02 1.59", "S 0.00 -2.05 1.59", "S -1.77 1.03 1.59", "Sn 1.85 -1.07 0.05", "Sn 0.00 2.14 0.05", "Sn -1.85 -1.07 0.04"], "next_states_found": [{"higher_by_eV": {"HSE06": 0.21}, "net_spin_μB": 0, "structure": "One Sn lies 1.75 Å beyond the sheet's outer plane of atoms, in line with a site of Sn along the normal, with 3 S at 2.66 Å."}]}, {"charge": 1, "method": "HSE06", "net_spin_μB": 1, "structure": "One Sn lies 1.71 Å beyond the sheet's outer plane of atoms, in line with a site of S on the sheet's far side along the normal, with 3 S at 2.63 Å.", "largest_moments_μB": ["Sn 0.09", "Sn 0.06", "Sn 0.06", "Sn 0.06"], "Bader_charges_e": ["Sn +1.10"], "one_electron_levels_in_the_gap_eV": {"HSE06": ["2.05: up, filled, 60% on S, 40% on Sn", "2.27: down, empty, 61% on S, 39% on Sn"], "r²SCAN+rVV10 with spin–orbit coupling": ["1.61: filled", "1.71: empty"]}, "charge_correction_eV": 0.72, "nearest_atoms": ["Sn 0.00 0.00 3.15", "S 1.77 1.02 1.49", "S 0.00 -2.04 1.49", "S -1.77 1.02 1.49", "Sn -1.86 -1.08 -0.06", "Sn 0.00 2.15 -0.06", "Sn 1.87 -1.08 -0.06"], "next_states_found": [{"higher_by_eV": {"HSE06": 0.17}, "net_spin_μB": 1, "structure": "One Sn lies 1.64 Å beyond the sheet's outer plane of atoms, in line with a site of Sn along the normal, with 3 S at 2.64 Å."}]}, {"charge": 0, "method": "HSE06", "net_spin_μB": 0, "structure": "One Sn lies 1.09 Å beyond the sheet's outer plane of atoms, in line with a site of Sn along the normal, with 3 S at 2.75 Å and 1 Sn at 2.87 Å. Of the host's atoms, these have drawn apart: S–Sn from 2.56 to 3.28 Å (×3). The sheet bends by 0.1 Å across the cell.", "Bader_charges_e": ["Sn +0.98"], "one_electron_levels_in_the_gap_eV": {"HSE06": ["0.28: filled, 63% on S, 37% on Sn", "1.04: filled, 71% on S, 29% on Sn"], "r²SCAN+rVV10 with spin–orbit coupling": ["1.61 (×2): filled"]}, "nearest_atoms": ["Sn 0.00 0.00 2.68", "S 2.26 -1.30 1.81", "S 0.00 2.61 1.81", "S -2.26 -1.30 1.81", "Sn 0.00 0.00 -0.19"], "next_states_found": [{"higher_by_eV": {"HSE06": 0.12}, "net_spin_μB": 0, "structure": "One Sn lies 1.69 Å beyond the sheet's outer plane of atoms, in line with a site of S on the sheet's far side along the normal, with 3 S at 2.62 Å."}, {"higher_by_eV": {"HSE06": 0.36}, "net_spin_μB": 2, "structure": "One Sn lies 1.68 Å beyond the sheet's outer plane of atoms, in line with a site of S on the sheet's far side along the normal, with 3 S at 2.62 Å."}]}], "lowest_neutral_shapes_of_the_search": [{"method": "r²SCAN+rVV10, roughly, in the small cell", "above_the_lowest_eV": 0.0, "net_spin_μB": 0, "structure": "One Sn lies 1.10 Å beyond the sheet's outer plane of atoms, in line with a site of Sn along the normal, with 3 S at 2.72 Å and 1 Sn at 2.88 Å. Of the host's atoms, these have drawn apart: S–Sn from 2.57 to 3.26 Å and S–Sn from 2.57 to 3.28 Å (×2)."}, {"method": "r²SCAN+rVV10, roughly, in the small cell", "above_the_lowest_eV": 0.07, "net_spin_μB": 0, "structure": "One Sn lies 1.54 Å beyond the sheet's outer plane of atoms, in line with a site of Sn along the normal, with 3 S at 2.62 Å. Of the host's atoms, these have drawn apart: S–Sn from 2.57 to 3.05 Å (×2)."}, {"method": "r²SCAN+rVV10, roughly, in the small cell", "above_the_lowest_eV": 0.11, "net_spin_μB": 0, "structure": "One Sn lies 1.70 Å beyond the sheet's outer plane of atoms, in line with a site of S on the sheet's far side along the normal, with 3 S at 2.59 and 2.62 (×2) Å."}, {"method": "r²SCAN+rVV10, roughly, in the small cell", "above_the_lowest_eV": 0.11, "net_spin_μB": 0, "structure": "One Sn lies 1.35 Å beyond the sheet's outer plane of atoms, in line with a site of Sn along the normal, with 3 S at 2.66 Å and 1 Sn at 3.22 Å. Of the host's atoms, these have drawn apart: S–Sn from 2.57 to 3.15 Å and S–Sn from 2.57 to 3.17 Å (×2)."}], "run_times": ["r²SCAN+rVV10 single point in our DFT code (36 atoms): 12 s on 4 vCPUs (AMD EPYC).", "r²SCAN+rVV10 rough relaxations of the search, up to eight in turn, in our DFT code, 17 runs (37 atoms): 71 to 888 s each on 4 vCPUs (AMD EPYC, Intel Xeon).", "relaxations with a learned potential, and not DFT (37 atoms): 10 s on one shared H100.", "relaxations with the learned potential PET-MAD, and not DFT (37 atoms): 259 s on 16 vCPUs (AMD EPYC).", "r²SCAN+rVV10 single point in our DFT code, 5 runs (108 to 109 atoms): 27 to 62 s each on 16 vCPUs (AMD EPYC).", "r²SCAN+rVV10 relaxation in our DFT code, 17 runs (109 atoms): 67 to 491 s each on 16 vCPUs (AMD EPYC, Intel Xeon).", "HSE06 single point in our DFT code (108 atoms): 14 s on one H100.", "HSE06 relaxation in our DFT code, 8 runs (109 atoms): 12 to 26 s each on one H200.", "HSE06 search for a lower electronic state in our DFT code, 3 runs (109 atoms): 23 to 26 s each on one H200.", "r²SCAN+rVV10 search for a lower electronic state in our DFT code, 3 runs (109 atoms): 111 to 200 s each on 16 vCPUs (AMD EPYC, Intel Xeon).", "screened hybrid single point in our DFT code (108 atoms): 26 s on one H200.", "screened hybrid single point with a search for a lower electronic state in our DFT code, 3 runs (109 atoms): 30 to 71 s each on one H200.", "rev-vdW-DF2 single point in our DFT code (108 atoms): 23 s on 16 vCPUs (AMD EPYC).", "rev-vdW-DF2 relaxation with a search for a lower electronic state in our DFT code, 3 runs (109 atoms): 56 to 187 s each on 16 vCPUs (AMD EPYC).", "r²SCAN+rVV10 spin–orbit single point in our DFT code (108 atoms): 13 s on one H200.", "r²SCAN+rVV10 spin–orbit single point with a search for a lower electronic state in our DFT code, 3 runs (109 atoms): 9 to 21 s each on one H200."]}